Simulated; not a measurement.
{"material": "amorphous Si₅₇N₂₈H₁₅ at 2.643 g/cm³", "family": "covalent amorphous films", "design": {"base": "Si", "second": "H", "second_percent": 15, "third": "N", "third_percent": 28, "fourth": null, "fourth_percent": 0, "packing": 104}, "nominal_atomic_percent": {"H": 15.0, "N": 28.0, "Si": 57.0}, "method": "One cell of this glass, which learned potentials quenched from the melt and DFT then relaxed. One cell's values scatter about the glass's. Springs hindered gas molecules from forming while it was hot, and where there is Si they also hinder any O from bonding to C or H. The density is an input. So fast a quench leaves far more dangling bonds than a real film has, and the composition may really crystallise or unmix. VASP then calculated the cells in r²SCAN+rVV10 at one k-point, without spin. A cell counts as relaxed if no force is over 0.15 eV/Å. A learned potential proposes how the ions follow a strain or a field, and directions in which it slides are pinned. That can leave one cell's modulus a fifth too high. The moduli are Voigt's averages, an upper bound. Neighbours are counted within 0.4 Å of the sum of their covalent radii but not across four-membered rings, and their means are over the atoms other than hydrogen. The mean bond length averages each kind of bond's median, and leaves out bonds to hydrogen. The formation energy is from the elements' crystals and molecules, whose runs had their own cutoff and k-meshes, with no correction. The electrons' responses are plain r²SCAN's. The spectrum is of independent electrons on a finer mesh, with the empty bands raised by HSE06's shift. The index is at 633 nm, from ε∞ in a finite field, with that spectrum's dispersion. A defect's absorption can pull a cell's index below √ε∞.", "check_against_measurements": {"summary": "Against measurements on deposited films, at their measured densities, this method's mean error, and its root-mean-square error in a change, were: Young's modulus 15% high and 31% (9 cases, and 4 with no value); index 31% high and 76% (10 cases, and 7 with no value); dielectric constant κ 4% low and 23% (13 cases, and 1 with no value). Over amorphous materials of all sorts, they were 1% high and 2% for 50 bond lengths, and 1% high and 13% for 53 coordination numbers. The index did no better than predicting no change. No formation energy or thermal conductivity was compared.", "properties": {"Young's modulus": {"bar": "missed, with an error in a change of 31%, against a bar of 22% and 143% for predicting no change", "least_change_taken_as_resolved": "37%"}, "dielectric constant κ": {"bar": "missed, with an error in a change of 23%, against a bar of 15% and 40% for predicting no change", "least_change_taken_as_resolved": "27%"}, "mean bond length": {"bar": "missed, with an error in a change of 2.7% among films, against a bar of 2% and 22% for predicting no change", "least_change_taken_as_resolved": "4%"}, "mean coordination number": {"bar": "missed, with an error in a change of 13% (15% among films), against a bar of 10% and 69% for predicting no change", "least_change_taken_as_resolved": "17%"}}, "failed": {"refractive index": "an error in a change of 76%, against a bar of 3.5% and 18% for predicting no change"}}, "atoms_in_the_cell": {"H": 17, "N": 31, "Si": 63}, "density_g_per_cm3": 2.643, "youngs_modulus_gpa": 172.751, "mean_coordination": 3.628, "mean_bond_length_angstrom": 2.011, "formation_energy_ev_per_atom": -0.36, "pressure_gpa": 0.592, "bulk_modulus_gpa": 109.18, "shear_modulus_gpa": 69.867, "failures": [], "structure_from_the_learned_potential": {"cubic_cell_side_angstrom": 11.174, "positions_angstrom": {"H": [[3.895, 6.191, 5.01], [2.903, 10.397, 7.706], [6.283, 10.483, 2.861], [7.046, 3.533, 8.41], [1.633, 5.723, 1.027], [10.294, 1.824, 10.723], [1.009, 1.011, 3.08], [9.004, 9.144, 3.639], [8.851, 7.381, 10.827], [0.499, 4.559, 3.462], [1.904, 2.634, 3.522], [9.594, 0.242, 3.113], [7.513, 0.618, 4.332], [9.715, 10.244, 1.322], [10.329, 1.47, 1.738], [5.981, 7.678, 10.734], [7.418, 4.236, 1.183]], "N": [[10.752, 10.116, 9.459], [4.236, 6.324, 1.092], [0.879, 11.081, 0.748], [4.496, 9.143, 1.073], [2.245, 8.022, 1.959], [1.47, 8.059, 7.936], [4.953, 0.028, 5.015], [6.317, 6.289, 4.827], [1.475, 7.009, 5.026], [4.185, 8.441, 8.427], [2.948, 10.577, 2.986], [5.994, 1.252, 0.601], [8.471, 5.498, 3.313], [4.93, 2.232, 9.419], [4.702, 8.611, 3.811], [4.477, 1.912, 2.981], [3.379, 0.763, 0.525], [4.994, 10.609, 9.881], [2.655, 3.805, 9.755], [2.459, 6.809, 10.153], [4.309, 3.517, 0.747], [0.044, 8.346, 0.44], [6.651, 7.116, 1.971], [10.829, 7.022, 3.016], [0.3, 9.682, 3.062], [6.792, 9.061, 5.152], [5.703, 4.519, 2.903], [2.361, 9.589, 10.283], [5.18, 4.983, 9.368], [10.531, 2.41, 2.061], [2.957, 4.955, 3.022]], "Si": [[4.214, 7.492, 6.944], [0.208, 2.252, 5.535], [7.726, 1.325, 6.714], [10.338, 5.023, 0.275], [4.322, 4.824, 1.925], [5.546, 3.039, 3.87], [0.424, 5.098, 7.75], [5.385, 9.686, 8.477], [10.47, 7.166, 10.522], [9.507, 10.973, 6.123], [2.646, 8.264, 9.203], [5.782, 9.984, 4.142], [6.51, 5.336, 6.297], [2.028, 2.268, 9.025], [8.136, 7.731, 1.283], [8.814, 2.023, 10.771], [11.085, 7.324, 8.192], [8.97, 10.077, 9.675], [8.369, 10.0, 0.768], [11.134, 2.103, 7.904], [8.057, 9.206, 6.326], [7.659, 1.854, 3.511], [9.671, 3.897, 8.287], [5.577, 7.796, 5.11], [3.802, 10.303, 11.073], [5.359, 7.608, 0.894], [9.572, 7.462, 6.446], [4.438, 5.282, 7.744], [7.491, 8.671, 8.502], [0.536, 8.225, 2.173], [10.016, 10.209, 3.869], [4.099, 1.824, 7.88], [11.082, 10.936, 7.901], [4.337, 3.673, 10.18], [9.902, 2.637, 3.664], [7.921, 0.885, 9.004], [2.6, 6.772, 0.735], [2.092, 8.116, 6.248], [1.753, 1.28, 0.018], [1.32, 10.925, 2.447], [1.687, 4.044, 5.997], [7.55, 0.98, 1.298], [8.204, 4.206, 11.092], [4.07, 3.394, 6.151], [2.58, 5.669, 4.588], [1.636, 3.889, 2.783], [3.571, 9.019, 2.565], [0.683, 9.787, 10.796], [6.788, 5.843, 3.224], [0.533, 3.159, 0.955], [8.259, 3.707, 6.341], [7.865, 6.444, 7.864], [3.7, 0.673, 3.966], [9.579, 6.191, 2.168], [4.527, 1.847, 1.254], [10.971, 6.608, 4.71], [5.856, 0.935, 10.071], [2.296, 5.366, 9.086], [6.947, 4.77, 9.244], [1.861, 10.472, 6.648], [5.467, 0.274, 6.701], [2.299, 1.36, 5.617], [9.464, 4.696, 4.536]]}}, "structure_relaxed_by_dft": {"cubic_cell_side_angstrom": 11.174, "positions_angstrom": {"H": [[3.897, 6.156, 5.064], [2.901, 10.417, 7.719], [6.329, 10.488, 2.803], [6.999, 3.535, 8.441], [1.629, 5.689, 1.022], [10.312, 1.816, 10.758], [1.019, 1.019, 3.076], [9.002, 9.135, 3.595], [8.877, 7.379, 10.818], [0.496, 4.531, 3.405], [1.951, 2.619, 3.479], [9.54, 0.238, 3.116], [7.545, 0.627, 4.352], [9.726, 10.27, 1.314], [10.394, 1.415, 1.762], [6.018, 7.68, 10.704], [7.398, 4.228, 1.229]], "N": [[10.739, 10.095, 9.453], [4.256, 6.333, 1.101], [0.871, 11.081, 0.74], [4.489, 9.13, 1.046], [2.244, 8.003, 1.963], [1.501, 8.022, 7.951], [4.967, 0.003, 4.988], [6.298, 6.291, 4.832], [1.489, 7.069, 5.019], [4.199, 8.467, 8.42], [2.955, 10.558, 2.954], [5.995, 1.259, 0.604], [8.485, 5.529, 3.35], [4.933, 2.243, 9.428], [4.733, 8.604, 3.77], [4.48, 1.889, 2.969], [3.368, 0.78, 0.502], [4.996, 10.634, 9.877], [2.637, 3.768, 9.748], [2.483, 6.794, 10.156], [4.316, 3.528, 0.749], [0.047, 8.342, 0.453], [6.683, 7.112, 1.952], [10.853, 7.002, 3.035], [0.286, 9.687, 3.068], [6.81, 9.052, 5.122], [5.717, 4.511, 2.912], [2.362, 9.58, 10.284], [5.162, 5.001, 9.385], [10.541, 2.384, 2.05], [2.969, 4.96, 3.019]], "Si": [[4.215, 7.524, 6.929], [0.234, 2.296, 5.521], [7.725, 1.347, 6.711], [10.325, 4.99, 0.285], [4.337, 4.827, 1.925], [5.521, 3.028, 3.878], [0.379, 5.112, 7.793], [5.388, 9.715, 8.473], [10.491, 7.149, 10.556], [9.489, 10.965, 6.128], [2.671, 8.249, 9.21], [5.824, 9.984, 4.091], [6.463, 5.35, 6.331], [2.005, 2.24, 9.009], [8.174, 7.762, 1.345], [8.834, 2.04, 10.789], [11.092, 7.35, 8.218], [8.94, 10.074, 9.662], [8.378, 10.034, 0.754], [11.128, 2.096, 7.872], [8.081, 9.181, 6.295], [7.656, 1.866, 3.525], [9.668, 3.867, 8.358], [5.571, 7.811, 5.097], [3.799, 10.308, 11.062], [5.376, 7.611, 0.866], [9.598, 7.471, 6.482], [4.414, 5.346, 7.77], [7.485, 8.681, 8.465], [0.536, 8.219, 2.193], [9.996, 10.217, 3.872], [4.078, 1.811, 7.912], [11.078, 10.931, 7.895], [4.328, 3.679, 10.182], [9.902, 2.653, 3.646], [7.935, 0.909, 9.012], [2.605, 6.752, 0.738], [2.092, 8.166, 6.258], [1.736, 1.278, 0.002], [1.32, 10.922, 2.444], [1.577, 4.169, 5.975], [7.548, 0.991, 1.306], [8.177, 4.204, 11.126], [3.879, 3.259, 6.133], [2.577, 5.707, 4.572], [1.659, 3.874, 2.766], [3.574, 9.0, 2.547], [0.682, 9.784, 10.791], [6.8, 5.84, 3.238], [0.537, 3.15, 0.954], [8.257, 3.739, 6.384], [7.83, 6.443, 7.886], [3.696, 0.647, 3.952], [9.604, 6.17, 2.18], [4.518, 1.853, 1.245], [10.969, 6.627, 4.746], [5.862, 0.951, 10.074], [2.311, 5.339, 9.065], [6.925, 4.777, 9.27], [1.866, 10.483, 6.649], [5.464, 0.28, 6.682], [2.284, 1.316, 5.57], [9.478, 4.681, 4.558]]}}, "run_times": ["melt and quenches on learned NEPs in LAMMPS, and an anneal on PET-MAD-S 1.6, 6 runs (111 to 112 atoms): 3,337 to 4,588 s each on 4 vCPUs (AMD EPYC, Intel Xeon).", "r²SCAN+rVV10 relaxation in VASP, 6 runs (111 to 112 atoms): 277 to 722 s each on 16 vCPUs (AMD EPYC).", "r²SCAN response to a field in VASP, with no result: 66 s on 16 vCPUs (AMD EPYC).", "r²SCAN+rVV10 elastic constants in VASP, 6 runs (111 to 112 atoms): 583 to 1,576 s each on 16 vCPUs (AMD EPYC, Intel Xeon).", "HSE06 levels in VASP, 4 runs (111 to 112 atoms): 97 to 166 s each on 16 vCPUs (AMD EPYC, Intel Xeon).", "r²SCAN optical spectrum in VASP, 4 runs (111 to 112 atoms): 312 to 821 s each on 16 vCPUs (AMD EPYC, Intel Xeon).", "r²SCAN response to a field in VASP, 3 runs (111 to 112 atoms): 855 to 1,987 s each on 16 vCPUs (AMD EPYC, Intel Xeon).", "r²SCAN+rVV10 force constants in VASP, 3 runs (111 to 112 atoms): 536 to 571 s each on 16 vCPUs (AMD EPYC, Intel Xeon)."]}